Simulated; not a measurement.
{"formula": "Ba2CaPd3O6", "space_group": "Fmmm", "property": "point defect", "of": {"defect": "Ba vacancy", "site": ["Ba", "8h", 0, 0.2319, 0]}, "method": {"name": "HSE06 supercell at one k-point, with the atoms held where r²SCAN left them after a search in PBEsol, and corrected for its size", "program": "VASP 6.6.1, with our DFT code for the band gap and the permittivities, and pydefect 0.10.1 for the correction", "known_error": "This sort of defect wasn't checked systematically, but donors' levels deeper than 0.1 eV were 0.3 eV from measured ones on average, and anion vacancies' 0.5 eV; it binds localised holes less deeply than our study in r²SCAN, by up to 2 eV in the widest gaps."}, "notes": ["At a charge of 0 or above, the vacancy's holes can bond the anions around it in many ways. So further starting structures brought those anions together, or moved one towards the empty site. The most promising new structures, if any, were also relaxed in r²SCAN, and count where it finds them clearly lower. A still lower one isn't ruled out.", "In such a compound of Pd, HSE06's gap may be too wide as well as too narrow, and the levels' depths err with it.", "The remaining notes are on the crystal's structure and ground state.", "In our tests on compounds of Rh, Ir, Pd, Pt or Au with oxygen or a halogen, the gap in r²SCAN was typically 30 to 50% narrower than HSE06's, which may itself be too wide."], "caution": "Some of these results are doubtful; see the notes after them.", "structure": {"cell": {"a": 8.768, "b": 11.472, "c": 15.015}, "sites": [["Ba", "8f", 0.25, 0.25, 0.25], ["Ba", "8h", 0, 0.2319, 0], ["Ca", "8i", 0, 0, 0.3291], ["Pd", "8g", 0.3257, 0, 0], ["Pd", "16n", 0.1584, 0, 0.1516], ["O", "16m", 0, 0.1175, 0.1947], ["O", "32p", 0.1875, 0.1171, 0.3986]], "relaxed_in": "r²SCAN", "starting_structure": "a measured one from the Crystallography Open Database"}, "values": {"host_band_gap_eV": 3.06, "stable_charges": [0, -1, -2], "further_charges_may_be_stable": true, "transition_levels": [{"charges": "0/-1", "above_valence_band_eV": null, "below_conduction_band_eV": null}, {"charges": "-1/-2", "above_valence_band_eV": null, "below_conduction_band_eV": null}]}, "ground_state": {"method": "r²SCAN", "program": "our DFT code", "energy_above_hull_meV_per_atom": 0, "magnetic_order": "none"}, "notes_on_the_results": {"notes": ["Charges from +2 to −2 were calculated, in a supercell of 96 atoms whose images lie 11.5 Å apart. There, at one mean-value k-point, away from Γ, VASP relaxed 29 defect structures with PBEsol, and then, with r²SCAN, the best at each charge that the defect held. A relaxation stops, often at its first step in the second functional, once it is predicted to gain under 4 meV more in the first or 8 meV in the second, and that gain is counted. One that runs out of steps may have up to 50 meV left. The size correction (after Kumagai and Oba) uses a static permittivity of 12 to 67 by axis. Of two sites it is on the one that is lowest at a charge of −2, by 0.09 eV in PBEsol. Its other charges were started only there, and on another site its levels may differ.", "VASP then ran HSE06 on two of the defect's structures and on the perfect cell, with the atoms held. Those are the states that were stable in r²SCAN or might become so, and the hybrid hasn't tested any other charge. The valence-band top is the perfect cell's highest level, moved by r²SCAN's step from its k-point to the true top, and the gap of 3.1 eV is HSE06's by our DFT code.", "A carrier is widely spread in the hybrid. In so small a cell its exchange with itself and the size correction then make its level too deep, so that isn't settled. In our tests such acceptors came out 0.15 to 0.35 eV deeper than measured.", "As the Fermi level rises through the gap, the defect's charge goes from 0 to −1, then −2. (0/−1) isn't settled: at a charge of 0, a further hole may well be held like the one before it, but this method can't show by how much. (−1/−2) isn't settled, and came out 0.35 eV above the valence-band top and 2.72 eV below the conduction-band bottom. It isn't known whether the defect can turn positive.", "Counting from the valence-band top, the study from r²SCAN's energies, in the same gap, has (0/−1) not settled; (−1/−2) at 0.57 eV. That study's energy at a charge of −1 isn't plain r²SCAN's, whose self-interaction tends to spread a carrier. The trapped hole's energy is taken from its orbital, as calculated in the same structure without that carrier.", "At a charge of −2, its 10 nearest O (at first 2.83 to 3.40 Å away) move about 0.1 Å outwards, and its 2 nearest Pd (at first 3.44 Å away) move about 0.05 Å outwards. At a charge of −1, with one unpaired electron and 54% of the atoms' spin on two Pd, its 10 nearest O (at first 2.83 to 3.40 Å away) move about 0.1 Å outwards, and its 2 nearest Pd (at first 3.44 Å away) move about 0.05 Å outwards.", "At a charge of −1 a carrier has a wide orbital, which in so small a cell gains up to 0.09 eV too much by exchange with itself, so it may be bound that much less. With self-interaction taken out, the study in r²SCAN traps a hole 0.57 eV from the valence-band top, at a charge of −1. Methods can differ by half an eV or more on such a carrier, even on one structure."]}, "run_times": {"this_property": ["Our DFT code, r²SCAN single point (24 atoms, 32 k-points): 20 s on 4 vCPUs (Intel Xeon).", "Our DFT code, HSE06 single point with band energies (24 atoms, 32 k-points, bands at 5 k-points): 2.7 min on 16 vCPUs (AMD EPYC).", "Our DFT code, r²SCAN single point with band energies (24 atoms, 63 k-points, bands at 4 k-points): 27 s on 4 vCPUs (Intel Xeon).", "Our DFT code, r²SCAN DFPT Γ-point phonons, permittivity and Born charges with their ground state (24 atoms, 45 k-points, further k-points of its own for the field's response): 1.9 min on 16 vCPUs (AMD EPYC).", "Our DFT code, r²SCAN DFPT Γ-point phonons with their ground state (24 atoms, 189 k-points): 3.7 min on 16 vCPUs (AMD EPYC).", "pydefect, finite-size charge corrections, 33 runs: 2 to 6 s each on 4 vCPUs, summing to 92 s.", "Its runs, timed or not, include those on the perfect crystal, and the semilocal search for the defect's structures."]}}